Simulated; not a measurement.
{"formula": "TlPrTe2", "space_group": "R-3m", "property": "Bader charges", "method": {"name": "r²SCAN+rVV10, with Bader's analysis of the density", "program": "our DFT code", "known_error": "In our tests on ten compounds of lanthanides with 4f in the core, our DFT code's charge on the lanthanide was 0.03 to 0.08 e higher than VASP's, and no other element's differed by more."}, "notes": ["A Bader charge is not an oxidation state: in a salt it's usually smaller, and in an alloy it also counts how the atoms share the space.", "Our own script averages the atoms' charges, and gives any maximum of the density on a bond between two like atoms of a non-metal or metalloid to those atoms.", "The values leave out spin–orbit coupling.", "The remaining notes are on the crystal's structure and ground state.", "Pr is calculated as trivalent, with its 4f electrons held in the core, so their moment and levels are left out. Its PAW file is pslibrary's, regenerated with an added f projector that was set by agreement with VASP.", "Without spin–orbit coupling, a narrow gap in r²SCAN+rVV10 of a compound of Sb, Te, Hg or Tl can be too wide as well as too narrow.", "With spin–orbit coupling a gap in r²SCAN+rVV10 is usually too narrow, so it needn't be nearer the real one than the gap without.", "The ground state's values with spin–orbit coupling are our DFT code's without it, plus the changes that VASP finds in r²SCAN, since our DFT code can't add it with our PAW files that hold 4f electrons in the core."], "caution": "The crystal's structure or ground state is in some doubt; see the notes after the results.", "values": {"mean_charges_e": {"Tl": 0.5, "Pr": 1.75, "Te": -1.12}, "mean_basin_volumes_Å3": {"Tl": 32.3, "Pr": 22.4, "Te": 45.4}}, "structure": {"cell": {"a": 4.561, "c": 24.214}, "sites": [["Tl", "3a", 0, 0, 0], ["Pr", "3b", 0, 0, 0.5], ["Te", "6c", 0, 0, 0.2418]], "relaxed_in": "r²SCAN+rVV10", "starting_structure": "a calculated one from the Materials Project"}, "ground_state": {"method": "r²SCAN+rVV10", "program": "our DFT code", "energy_above_hull_meV_per_atom": 0, "magnetic_order_without_4f_moments": "none"}, "notes_on_the_results": {"notes": ["The remaining notes are on the crystal's structure and ground state.", "The ground state's band edges weren't searched for again with spin–orbit coupling, so its gap with that may be too wide."]}, "run_times": {"this_property": ["Our DFT code, r²SCAN+rVV10 single point with Bader charges (4 atoms, 256 k-points): 14 s on 4 vCPUs (Intel Xeon)."]}}